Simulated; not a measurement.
{"formula": "BaZnP2O7", "space_group": "P-1", "property": "quasiparticle band gap", "method": {"name": "G₀W₀ from r²SCAN, without phonons or spin–orbit coupling, but for the values that name the coupling", "program": "dft", "known_error": "In our tests on 11 crystals to which it gave over 7 eV, G₀W₀ from r²SCAN missed the measured band gap by 0.45 eV on average and by up to 0.9, and was too wide in all five oxides and too narrow in three of four fluorides."}, "notes": ["For the gap with spin–orbit coupling, each band edge is moved as the coupling moves it in r²SCAN.", "Excitons absorb light below this gap: by some tens of meV in a covalent semiconductor, by up to several tenths of an eV in an oxide, and by 1 to 4 eV where molecular ions or separate groups, such as NO₂⁻ or VO₄³⁻, hold them.", "The DFT code gives the quasiparticle levels, and our own scripts extrapolate them in plane waves and k-points and interpolate them onto a denser mesh of k-points.", "Coordinates of k are in the reciprocal axes of the conventional cell."], "caution": "Some of these results are doubtful; see the notes after them.", "values": {"band_gap_eV": 7.88, "gap_type": "direct, or nearly so", "valence_top_at": "Γ", "conduction_bottom_at": "Γ", "least_direct_gap_eV": 7.88, "numerical_error_eV": 0.09, "quasiparticle_weight_at_valence_top": 0.8, "quasiparticle_weight_at_conduction_bottom": 0.86, "gap_between_the_same_states_in_r²SCAN_eV": 5.26, "gap_between_the_same_states_with_bare_exchange_eV": 15.5, "band_gap_with_spin_orbit_eV": 7.88, "least_direct_gap_with_spin_orbit_eV": 7.88}, "structure": {"cell": {"a": 5.311, "b": 7.357, "c": 7.595, "alpha": 102.57, "beta": 92.5, "gamma": 94.11}, "sites": [["Ba", "2i", 0.2018, 0.2765, 0.4317], ["Zn", "2i", 0.2007, 0.1119, 0.8946], ["P", "2i", 0.2972, 0.7689, 0.2855], ["P", "2i", 0.2949, 0.6887, 0.8998], ["O", "2i", 0.0677, 0.8857, 0.2974], ["O", "2i", 0.1112, 0.8447, 0.9061], ["O", "2i", 0.2153, 0.5218, 0.7534], ["O", "2i", 0.2702, 0.6275, 0.0901], ["O", "2i", 0.2951, 0.6521, 0.426], ["O", "2i", 0.4315, 0.2311, 0.1031], ["O", "2i", 0.4559, 0.1087, 0.7033]], "relaxed_in": "r²SCAN", "starting_structure": "a measured one from the Crystallography Open Database"}, "ground_state": {"method": "r²SCAN", "program": "dft", "energy_above_hull_meV_per_atom": 0, "band_gap_eV": 5.26, "magnetic_order": "none"}, "notes_on_the_results": {"notes": ["Other k-points, in another valley or along a flat band, lie so near an edge in energy that whether the gap is direct is too close to tell. Taken at face value, the valence band is 0.03 eV lower at the zone-boundary point k = (0, 0, 0.5) than at Γ.", "On 24 k-points, with the screening and the empty bands cut off at 100 eV, G₀W₀'s gap is an unconverged 7.43 eV. Extrapolating the mesh, from 12 and 24 points, changes that by −0.01 eV. Extrapolating the basis, by runs with harder PAW files and cutoffs of up to 260 eV on a coarser mesh, and by a remainder that is fitted to higher cutoffs in small cells, changes it by +0.46 eV. The numerical error is about ±0.09 eV, mostly from the basis.", "Leaving out phonons usually makes so wide a gap wider than the real one, but G₀W₀ itself can fall short here, and the two errors then partly cancel: against measured gaps with the phonons' narrowing removed, G₀W₀ from r²SCAN was 0.3 eV too narrow in MgO and 0.9 in LiF.", "Spin–orbit coupling changes r²SCAN's gap by under 0.02 eV."]}, "run_times": {"this_property": ["G₀W₀@r²SCAN quasiparticle energies with their ground state, 3 runs (22 atoms): from 20 s (12 k-points, 729 bands, 100 eV screening cutoff) to 43 s (2 k-points, 2,827 bands, 260 eV screening cutoff) on 16 vCPUs (AMD EPYC), summing to 99 s.", "G₀W₀@r²SCAN quasiparticle energies with their ground state, 3 runs (22 atoms, 2 k-points): from 14 s (729 bands, 100 eV screening cutoff) to 43 s (1,470 bands, 165 eV screening cutoff) on 4 vCPUs (AMD EPYC), summing to 94 s.", "r²SCAN single point with band energies (22 atoms, 36 k-points, bands at 12 k-points): 8 s on 16 vCPUs (AMD EPYC).", "r²SCAN+SOC single point with band energies (22 atoms, 36 k-points, with a search for the band edges over many further k-points): 23 s on 16 vCPUs (AMD EPYC).", "Together these used 41 vCPU-minutes."]}}